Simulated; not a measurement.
{"film": "Ru", "face": "Ru(10-15)", "precursor": "Ru(dmpd)2", "co_reactants": ["O2", "H2"], "abbreviations": {"dmpd": "2,4-dimethylpentadienyl, C7H11", "Hdmpd": "2,4-dimethyl-1,3-pentadiene, C7H12"}, "about": "A calculated cycle of thermal atomic layer deposition (ALD), in growth on one face of the film itself, so it says nothing of nucleation on another material. Its values are calculated, and use a measurement only where they say so. The precursor and the process may never have been tried, and volatility wasn't calculated. * marks an adsorbed species, (g) a gas and (s) a solid. Formulas show which atoms are joined, and no multiple bonds.", "caveat": "In rev-vdW-DF2's tests of this slab with Cl, CO and an adatom, a finer k-mesh than the energies' moved an energy of adsorption by up to 0.01 eV (0.6%), a wider cell (where the site was the same) by 0.01 eV (0.6%), and more held layers by 0.13 eV (7.0%), where the percentages are of those energies' mean size.", "series": ["Thermal ALD on Ru(10-15) with O2 and then H2, in which the metal's precursor changes", "Thermal ALD on Ru(10-15) from Ru(dmpd)2, in which the co-reactant changes", "Thermal ALD from Ru(dmpd)2 and O2 and then H2, in which the film or its face changes"], "conditions": "Ru(dmpd)2 at 10 Pa for 2 s, then O2 at 100 Pa for 10 s, then H2 at 100 Pa for 10 s, each followed by 5 s in vacuum.", "method": {"slab": "The slab was cut from the crystal at rev-vdW-DF2's lattice (a = 2.711, c = 4.276 Å), and is 7.2 Å thick, with its lowest 50% of atoms held. It has narrow (0001) terraces, between steps of both close-packed sorts.", "dft": "Plane-wave PAW DFT in our DFT code. Each adsorbed fragment and each step was calculated alone on a slab about 11 to 14 Å wide. Learned potentials proposed poses and paths, and rev-vdW-DF2 gave the structures and the adsorbates' harmonic vibrations. r²SCAN+rVV10, optB88-vdW and RPBE are single points on those. optB88-vdW is close kin to rev-vdW-DF2, so their agreement shows little. RPBE has no dispersion, and can leave a molecule unbound on those structures, which acts as a false barrier to its landing, so its kinetics means little for bulky precursors.", "network": "The steps were listed by rule: the loss of each ligand, the scissions of small fragments, chosen transfers of H and of ligands, and the ways to volatile products. A step outside that list may be faster. A metal complex or silane that any of our cycles doses is taken only in the pose in which it lands, even where a step makes it on the face. Some have a form that is lower by 0.2 to about 2 eV, so such a step can be far too slow. A larger ligand breaks down only by the one or two routes that a rough search with the learned potential PET-MAD found easiest, and takes H in one order. That choice matters: for one Ru precursor, adding other cycles' carbon fragments cut the growth 7 to 600 times, and the precursor's own deposition thousands of times.", "rates": "Harmonic transition-state theory, on the adsorbates' own modes less a saddle's lowest, with those under 50 cm⁻¹ raised to that, and ideal gases with their full entropy. There's no tunnelling, and equivalent paths count once. Diffusion and a molecule's landing in its adsorbed state are assumed to have no barrier. An atom joins or leaves a solid, with no barrier, as a bare adatom. On a flat face a lone one usually lies well above the solid, so the last ligand may leave more easily at a real step or island. A metal atom can also do so with one of the face's O, as at a kink, and in a further run with one halogen. Either can give etching, which may or may not be real. Where DFT's layers of a compound film's own elements, or of Al or Zn, gather into islands, atoms also pass straight between those and the solids, which can speed etching as well as growth, though a step's values are a lone adatom's. Other atoms first have to leave theirs.", "simulation": "Our own mean-field rate equations, with 15 sites a nm² and nothing fitted to measurements, ran from the clean face for up to 100 cycles. Residues can go on building up for thousands, so even a growth that isn't marked as still changing may later fall, or stop. By-products never return, one with a metal, Si or B but no C or H leaves no faster than its vapour pressure in that functional allows (where it isn't also a reactant, and the calculated solids and 100 Pa of O2 can make it up; RPBE's is often many powers of ten above the others', and can give false etching), and the face keeps its structure. In a cycle, residues stay on top and block the face, and a solid that their chemical potentials favour is only noted. The precursor was also run by itself, on the steps that all its cycles on this face share, and once more with its metal's carbides, nitrides, oxides and phosphides free to grow and one atomic layer of the film within reach. Any carbon of its own can also become graphite, with no barrier, in a third such run, and in no other. In those three its own O, and its N except on a nitride, are crowded as its other fragments are. No other solid has a surface of its own, so the model can miss the growth of an oxide that ends a real window. The cycles ended sooner only where they repeated exactly, or were very slow to integrate. Any others are marked as still changing if their deposit varied by over 5% plus 0.005 atoms a nm² in the last 30, unless they swing. A swing's mean can depend on the time steps. Bare foreign adatoms that are under 1e-20 a site name no solid, unless the face also holds islands of them, or bare carbon chains.", "crowding": "A fragment's binding weakens as in DFT's layers of it, or of one with the same two or more atoms other than H, and steeply beyond the densest, which a small cell can make too sharp for a large ligand. Any other, and NH3, is raised by the layer's spreading pressure times its van der Waals footprint, and if it's volatile by at most its binding. Any attraction in DFT's layers is left out, unless single atoms gather into islands. A gas with a calculated vapour pressure counts as volatile above 1e-4 Pa, a sharp switch that can itself start or stop the growth. Only this cycle's own layers lend their curves, so another cycle on this face may crowd the same fragment differently. A molecule that may lie on top of the layer takes almost no room, so one that evaporates slowly can pile up past a layer. A metal complex's saddle is raised as its reactants are, and any other by the mean of its two sides. There are no hydrogen bonds between unlike species, so NH3 and H2O are hindered too much. In 5678 of our rev-vdW-DF2 calculations of a fragment or a saddle in a layer of another, made after this rule was chosen, the mean rise was 0.52 eV, and 0.80 eV by this rule, whose mean error was 0.50 eV (77% of the rises' mean size). 40% of those layers were of O, CO, Cl or F, and 75% on pure metals. A full layer can jam, since a step's products need their whole size in it, which can give a false lack of growth. Growth can be very sensitive to those sizes: making one residue 7% smaller cut one cycle's a hundredfold, and giving fragments that differ only in H their own sizes, in place of one, moved some onsets by over 200 K, in several functionals alike. The model also assumes that H crowds only H, that bare metal atoms crowd only each other, that a co-reactant's own O, N, halogen, Si, B, Al or Zn species crowd only each other (but for O beside a halide or oxide precursor), and that all the rest crowd each other. In DFT's layers those groups do crowd each other. The assumption stands in for a real layer's defects and for reactions on top of it, so the groups' amounts can add up to more than a real face holds. One further run has a single group. Where a layer was calculated in two cells, and its lone fragment binds more strongly in the wider one than in the narrower, that gain is left out, as is any smaller repulsion. Here an adsorbed metal atom with two or more O and nothing else is crowded as those O are, since by its footprint it would take the place of a layer of O. DFT's few cells of such oxides among O crowd them less than that, so their escape may be underestimated."}, "checks_against_measurements": ["This model missed our pass mark against published processes (70% of each outcome right, and temperatures within 50 K, better than guessing their median and 75% in order). So did an earlier version, whose cases guided its changes. It ran at its own doses, on flat faces, and is fitted to no case, but wasn't built blind to any. Growth counted, self-limited or not, at any temperature that the paper tried, unless one foreign solid stayed favoured. The figures are rev-vdW-DF2's. Its new cases are too few for a pass. Of 6 processes that grew the metal, it grew it in 3, but all of those are just old cases with one more dose. In 6 that grew an oxide or a nitride, it grew no metal, but nothing else either. For 7 precursors, its temperatures of decomposition were a mean 219 K from the published ones (42% of the absolute temperature; +162 K with its sign), or 120 K (23%; +40 K) if their carbon can become graphite, against 85 K for guessing their median. Many of the published ones are only upper bounds, and one is disputed. On the old cases, which are no test of the changes, it grew the metal in 19 of the 24 that did (RPBE in 4, and rev-vdW-DF2 in 2 if every adsorbate crowds every other), and wrongly in 3 of the 11 that didn't. It was off by 78 K (16%; +58 K) in 18 lowest reported temperatures of growth, against 47 K for guessing, and by 267 K (50%; +255 K) in 8 of decomposition, or 126 K (24%; +37 K) with graphite, against 86 K. Temperatures outside 50 to 650 °C count as those ends, and without graphite 9 of the 15 precursors didn't decompose below 650 °C. Most of the processes that grew the metal burn the ligands of Ru, Rh or Ir, and none confirms the model's growth from a chloride, or of a silicide or an aluminide.", "Against the tabulated enthalpies of 26 whole reactions of 12 precursors (halides, carbonyls and RuO₄), for each molecule of precursor, the mean absolute error was 1.57 eV (47% of the mean size) in rev-vdW-DF2, 1.59 (47%) in r²SCAN+rVV10, 1.94 (57%) in optB88-vdW and 1.76 (52%) in RPBE. Every one was too far uphill in every method, so the methods' spread doesn't show this error. VASP repeated three of them in all but RPBE, and was a further 0.05 to 0.36 eV uphill (2% to 13% of the error). In rev-vdW-DF2, 93 differences between them of over 0.3 eV (5.1 on average) were 15% off, and 95% had the right sign. So rev-vdW-DF2 missed our pass mark (0.5 eV and 15%). For 3 that burn two precursors' ligands, the mean absolute error was 5.53 eV (8.9% of the mean size) in rev-vdW-DF2, 4.46 (7.1%) in r²SCAN+rVV10, 5.67 (9.1%) in optB88-vdW and 4.88 (7.8%) in RPBE. So rev-vdW-DF2 missed our pass mark (the same).", "Against 15 barriers of small molecules on Ru, Rh, Ir and NiAl, derived from measurements (three are those of functionals that match molecular beams, one of them RPBE), the mean absolute error was 0.41 eV (46% of the mean size) in rev-vdW-DF2, 0.50 (55%) in r²SCAN+rVV10, 0.35 (39%) in optB88-vdW and 0.16 (18%) in RPBE. On average rev-vdW-DF2 put the 7 from the gas 0.56 eV (77%) too low, the 5 splittings on the surface 0.29 eV (31%) too low and the 3 recombinations 0.28 eV (22%) too high. In rev-vdW-DF2, 29 differences between them of over 0.2 eV (0.87 on average) were 58% off, and 86% had the right sign. So rev-vdW-DF2 missed our pass mark (0.2 eV and 25%, with differences under 50% off and 85% right in sign). RPBE met it. Trends between faces are barely tested. No measured case had a halogen, a precursor or a large ligand, or was on Mo or a silicide.", "Against 9 binding energies of H, O and small molecules on Ru, Rh and Ir, derived from measurements, the mean absolute error was 0.33 eV (29% of the mean size) in rev-vdW-DF2, 0.49 (43%) in r²SCAN+rVV10, 0.33 (29%) in optB88-vdW and 0.29 (25%) in RPBE. In rev-vdW-DF2, all of them were too strong. RPBE's error is mostly that of NH₃ and two alkanes, which it binds too weakly or not at all. In rev-vdW-DF2, 7 differences between them of over 0.2 eV (0.61 on average) were 25% off, and 100% had the right sign. So rev-vdW-DF2 missed our pass mark (0.2 eV and 25%, with differences under 50% off and 85% right in sign). Trends between faces are barely tested. No measured case had a halogen, a precursor or a large ligand, or was on Mo or a compound."], "this_network": {"fragments": 92, "steps": {"with a saddle": 165, "with no saddle on their lowest proposed path": 1, "with an estimated top": 3}, "layers": 11}, "how_steps_are_given": "Each functional's list is the reaction energy and the barrier (electronic, in eV), and log10 of the rate constant per second at 200, 300 and 400 °C. All are for the bare face, and count from reactants that lie apart, so crowding changes them. A rate is the constant times each reactant's coverage, and a landing's is for one site at its dose's pressure. The bonds and the prefactor are rev-vdW-DF2's, and the prefactor goes with the electronic barrier at 300 °C. The lists of fastest steps rank only scissions, chosen transfers and desorption, and not additions or most other reverse steps, which may be faster.", "cycle": {"simulation": "rev-vdW-DF2's at 250 °C", "outcome": "self-limited growth", "its last cycle's balance for each Ru atom, to two figures, without traces but with side reactions, which an endless supply of gas can make huge": "Ru(dmpd)2(g) + 0.99 H2(g) + 5.8 O2(g) → Ru(s) + 1.4 Hdmpd(g) + 3.9 CO2(g) + 0.28 CO(g) + 3.5 H2O(g)", "doubt": "For its gases to leave at 250 °C, the model's crowding has to weaken their binding: Hdmpd's by at least 1.1 eV. On a real face they may stay, or react in another way.", "route": "One closed route along that cycle's net flows, for one unit of Ru. Others run beside it, so its net reaction needn't be the balance. On balance this route takes up no O2.", "net": {"reaction": "Ru(dmpd)2(g) + H2(g) → Ru(s) + 2 Hdmpd(g)", "electronic energy, and free energy at 200, 300 and 400 °C with each gas at 1 bar, in eV": {"rev-vdW-DF2": [-1.22, -1.63, -1.75, -1.87], "r²SCAN+rVV10": [-1.2, -1.61, -1.74, -1.85], "optB88-vdW": [-1.25, -1.66, -1.78, -1.9], "RPBE": [-1.73, -2.14, -2.27, -2.38]}, "agreement": "The functionals agree on the sign at 300 °C, where they differ by up to 0.53 eV, or 28% of its mean size.", "by_other_methods": {"about": "Enthalpy at 298 K, partly from measurement. The gases and the solid's free atoms are in each method, in Gaussians, with rev-vdW-DF2's vibrations. The atoms condense by their elements' measured enthalpies of sublimation (CRC Handbook, 2000), and a compound forms from its elements in rev-vdW-DF2. It has no spin–orbit coupling, whose lowering of a heavy atom would put deposition further downhill. No rate or simulation uses it. Against the tabulated enthalpies of 12 reductions of gaseous halides and oxides by H₂, the mean absolute error was 0.46 eV (20% of the mean size) in ωB97M-V, 0.55 (23%) in ωB97M(2) and 0.35 (15%) in CCSD(T). So ωB97M-V missed our pass mark (0.5 eV and 15%). On the 26 reactions by which the slabs' methods were checked, the mean absolute error was 0.72 eV (21% of the mean size) in ωB97M-V, 0.85 (25%) in ωB97M(2) and 0.32 (9.4%) in CCSD(T). On the 3 that burn ligands, the mean absolute error was 1.68 eV (2.7% of the mean size) in ωB97M-V, 1.68 (2.7%) in ωB97M(2) and 0.32 (2.1%) in CCSD(T) (on the 1 that gave a value). No scored case had Rh or Ir.", "enthalpy_at_25_°C_eV": {"CCSD(T)": -0.94, "ωB97M-V": -1.52, "ωB97M(2)": -0.6}}}, "doses": [{"dose": "Ru(dmpd)2", "sum": "Ru(dmpd)2(g) + 2 H* → Ru(s) + 2 Hdmpd(g)", "steps": [{"step": "Ru(dmpd)2(g) → Ru(dmpd)2*", "rev-vdW-DF2": [-4.76, 0.0, 3.7, 3.6, 3.6], "r²SCAN+rVV10": [-5.45, 0.0, 3.7, 3.6, 3.6], "optB88-vdW": [-4.5, 0.0, 3.7, 3.6, 3.6], "RPBE": [-1.31, 0.0, 3.7, 3.6, 3.6]}, {"step": "Ru(dmpd)2* → Ru(dmpd)* + dmpd*", "note": "Its top is the highest of several saddles.", "rev-vdW-DF2": [-2.25, 0.26, 10.1, 10.5, 10.7], "r²SCAN+rVV10": [-2.39, 0.33, 9.4, 9.9, 10.2], "optB88-vdW": [-2.39, 0.22, 10.5, 10.8, 11.0], "RPBE": [-2.77, 0.17, 11.0, 11.2, 11.4], "bonds_at_the_saddle": "Ru–C 2.20 Å", "log10_prefactor": 12.7}, {"step": "Ru(dmpd)* → Ru* + dmpd*", "rev-vdW-DF2": [-0.26, 0.26, 9.8, 10.3, 10.6], "r²SCAN+rVV10": [-0.3, 0.26, 9.9, 10.3, 10.7], "optB88-vdW": [-0.23, 0.25, 9.9, 10.4, 10.7], "RPBE": [-0.23, 0.39, 8.5, 9.2, 9.7], "bonds_at_the_saddle": "Ru–C 2.69 Å", "log10_prefactor": 12.6}, {"step": "dmpd* + H* → Hdmpd*", "times": "2", "rev-vdW-DF2": [0.65, 0.83, 3.9, 5.5, 6.6], "r²SCAN+rVV10": [0.75, 0.89, 3.2, 4.9, 6.1], "optB88-vdW": [0.56, 0.86, 3.6, 5.2, 6.4], "RPBE": [0.43, 0.79, 4.3, 5.8, 6.9], "bonds_at_the_saddle": "C–H 1.53 Å", "log10_prefactor": 12.8}, {"step": "Hdmpd* → Hdmpd(g)", "times": "2", "rev-vdW-DF2": [3.23, 3.23, -15.3, -9.4, -5.2], "r²SCAN+rVV10": [3.68, 3.68, -20.1, -13.3, -8.6], "optB88-vdW": [3.18, 3.18, -14.7, -8.9, -4.8], "RPBE": [1.56, 1.56, 2.4, 5.3, 7.2], "log10_prefactor": 19.0}, {"step": "Ru* → Ru(s)", "reaction_energy_eV": {"rev-vdW-DF2": -0.42, "r²SCAN+rVV10": -0.42, "optB88-vdW": -0.39, "RPBE": -0.36}}]}, {"dose": "H2", "sum": "H2(g) → 2 H*", "steps": [{"step": "H2(g) → H2*", "rev-vdW-DF2": [-0.61, 0.0, 5.8, 5.7, 5.7], "r²SCAN+rVV10": [-0.76, 0.0, 5.8, 5.7, 5.7], "optB88-vdW": [-0.55, 0.0, 5.8, 5.7, 5.7], "RPBE": [-0.41, 0.0, 5.8, 5.7, 5.7]}, {"step": "H2* → 2 H*, with no saddle by assumption", "note": "Many starts of H2* fell apart as they relaxed on the learned potential PET-MAD, so the simulation lets it split and rejoin with no saddle, beside any path that has one. DFT didn't test that.", "reaction_energy_eV": {"rev-vdW-DF2": -0.68, "r²SCAN+rVV10": -0.75, "optB88-vdW": -0.67, "RPBE": -0.64}}]}]}, "competing_reactions": {"fastest_steps_of_each_reactant_and_ligand": {"Ru(dmpd)2*": [{"step": "Ru(dmpd)2* → Ru(CH3C(CH)CHC(CH2)CH3)(dmpd)* + H*", "rev-vdW-DF2": [-1.43, 0.11, 12.8, 12.8, 12.8], "r²SCAN+rVV10": [-1.58, 0.15, 12.4, 12.5, 12.6], "optB88-vdW": [-1.47, 0.13, 12.5, 12.6, 12.7], "RPBE": [-1.51, 0.09, 13.0, 13.0, 13.0], "bonds_at_the_saddle": "C–H 1.39 Å", "log10_prefactor": 13.8}, {"step": "Ru(dmpd)2* → Ru(dmpd)* + dmpd*", "values": "as above"}, {"step": "Ru(dmpd)2* → Ru(CH3C(CH2)CHC(CH2)CH2)(dmpd)* + H*", "rev-vdW-DF2": [-1.42, 0.75, 5.8, 7.0, 7.8], "r²SCAN+rVV10": [-1.6, 0.79, 5.4, 6.6, 7.5], "optB88-vdW": [-1.44, 0.78, 5.5, 6.7, 7.6], "RPBE": [-1.55, 0.64, 7.0, 7.9, 8.6], "bonds_at_the_saddle": "C–H 1.44 Å", "log10_prefactor": 13.6}, {"step": "Ru(dmpd)2* → Ru(dmpd)2(g)", "rev-vdW-DF2": [4.76, 4.76, -34.1, -25.0, -18.6], "r²SCAN+rVV10": [5.45, 5.45, -41.4, -31.0, -23.8], "optB88-vdW": [4.5, 4.5, -31.3, -22.7, -16.7], "RPBE": [1.31, 1.31, 2.7, 5.4, 7.2], "log10_prefactor": 16.9}], "O2*": [{"step": "O2* → 2 O*", "rev-vdW-DF2": [-3.57, 0.0, 13.0, 13.0, 13.0], "r²SCAN+rVV10": [-3.83, 0.02, 12.8, 12.9, 12.9], "optB88-vdW": [-3.57, 0.0, 13.0, 13.1, 13.1], "RPBE": [-3.41, 0.0, 13.0, 13.1, 13.1], "bonds_at_the_saddle": "O–O 1.51 Å", "log10_prefactor": 13.1}, {"step": "O2* → O2(g)", "rev-vdW-DF2": [2.83, 2.83, -13.4, -8.3, -4.7], "r²SCAN+rVV10": [2.8, 2.8, -13.1, -8.0, -4.4], "optB88-vdW": [2.86, 2.86, -13.8, -8.6, -4.9], "RPBE": [2.23, 2.23, -7.0, -3.0, -0.2], "log10_prefactor": 16.6}], "H2*": [{"step": "H2* → 2 H*, with no saddle by assumption", "values": "as above"}, {"step": "H2* → 2 H*", "rev-vdW-DF2": [-0.68, 0.11, 12.3, 12.5, 12.6], "r²SCAN+rVV10": [-0.75, 0.07, 12.7, 12.8, 12.8], "optB88-vdW": [-0.67, 0.12, 12.1, 12.3, 12.4], "RPBE": [-0.64, 0.13, 12.1, 12.2, 12.4], "bonds_at_the_saddle": "H–H 1.23 Å", "log10_prefactor": 13.4}, {"step": "H2* → H2(g)", "rev-vdW-DF2": [0.61, 0.61, 7.9, 9.0, 9.7], "r²SCAN+rVV10": [0.76, 0.76, 6.3, 7.6, 8.5], "optB88-vdW": [0.55, 0.55, 8.5, 9.5, 10.1], "RPBE": [0.41, 0.41, 10.0, 10.7, 11.1], "log10_prefactor": 14.3}], "dmpd*": [{"step": "dmpd* → CH3C(CH)CHC(CH2)CH3* + H*", "rev-vdW-DF2": [0.35, 0.79, 6.3, 7.6, 8.5], "r²SCAN+rVV10": [0.31, 0.82, 6.0, 7.3, 8.3], "optB88-vdW": [0.52, 0.83, 5.9, 7.3, 8.2], "RPBE": [0.62, 0.77, 6.6, 7.8, 8.7], "log10_prefactor": 14.5}, {"step": "dmpd* → CH3C(CH2)CHC(CH2)CH2* + H*", "rev-vdW-DF2": [-0.07, 0.77, 6.0, 7.2, 8.1], "r²SCAN+rVV10": [-0.17, 0.78, 5.9, 7.1, 8.0], "optB88-vdW": [0.03, 0.84, 5.2, 6.5, 7.5], "RPBE": [0.08, 0.9, 4.6, 6.0, 7.1], "log10_prefactor": 13.9}, {"step": "dmpd* + O* → CH3C(CH2)CHC(CH2)CH2* + OH*", "rev-vdW-DF2": [0.33, 1.76, -4.5, -1.5, 0.7], "r²SCAN+rVV10": [0.27, 1.8, -4.9, -1.8, 0.4], "optB88-vdW": [0.4, 1.83, -5.2, -2.0, 0.2], "RPBE": [0.41, 2.05, -7.5, -4.0, -1.5], "log10_prefactor": 14.0}]}, "the_precursor_alone": {"about": "One dose and purge of the precursor on the clean face at 400 °C, in rev-vdW-DF2's simulation.", "gases_given_off_less_taken_up_per_nm2": {"H2(g)": 14, "Ru(dmpd)2(g)": -1.4, "Hdmpd(g)": 0.16}, "left_on_each_nm2": {"C2*": 8.9}, "one_of_its_routes": "Ru(dmpd)2(g) → Ru(s) + 11 H2(g) + 7 C2*", "steps": [{"step": "Ru(dmpd)2(g) → Ru(dmpd)2*", "values": "as above"}, {"step": "Ru(dmpd)2* → Ru(CH3C(CH)CHC(CH2)CH3)(dmpd)* + H*", "values": "as above"}, {"step": "Ru(CH3C(CH)CHC(CH2)CH3)(dmpd)* → Ru(dmpd)* + CH3C(CH)CHC(CH2)CH3*", "rev-vdW-DF2": [-0.47, 1.1, 1.9, 4.0, 5.5], "r²SCAN+rVV10": [-0.51, 1.23, 0.6, 2.9, 4.5], "optB88-vdW": [-0.4, 1.08, 2.2, 4.2, 5.6], "RPBE": [-0.64, 0.8, 5.1, 6.6, 7.7], "bonds_at_the_saddle": "Ru–C 3.05 Å", "log10_prefactor": 13.7}, {"step": "Ru(dmpd)* → Ru* + dmpd*", "values": "as above"}, {"step": "dmpd* → CH3C(CH)CHC(CH2)CH3* + H*", "values": "as above"}, {"step": "CH3C(CH)CHC(CH2)CH3* → CH3C(CH)CHC(CH)CH3* + H*", "times": "2", "rev-vdW-DF2": [-0.36, 0.34, 9.5, 10.1, 10.5], "r²SCAN+rVV10": [-0.39, 0.37, 9.2, 9.8, 10.3], "optB88-vdW": [-0.4, 0.32, 9.7, 10.2, 10.6], "RPBE": [-0.4, 0.32, 9.8, 10.3, 10.7], "bonds_at_the_saddle": "C–H 1.59 Å", "log10_prefactor": 13.1}, {"step": "CH3C(CH)CHC(CH)CH3* → CH3C(C)CHC(CH)CH3* + H*", "times": "2", "rev-vdW-DF2": [-0.78, 0.25, 11.8, 12.1, 12.3], "r²SCAN+rVV10": [-0.95, 0.25, 11.8, 12.1, 12.3], "optB88-vdW": [-0.5, 0.37, 10.5, 11.0, 11.4], "RPBE": [-0.29, 0.34, 10.9, 11.3, 11.6], "bonds_at_the_saddle": "C–H 1.44 Å", "log10_prefactor": 14.3}, {"step": "CH3C(C)CHC(CH)CH3* → CH3C(CH)CHC(C)CH2* + H*", "times": "2", "rev-vdW-DF2": [-0.34, 0.08, 12.6, 12.7, 12.7], "r²SCAN+rVV10": [-0.32, 0.08, 12.6, 12.7, 12.7], "optB88-vdW": [-0.48, 0.12, 12.2, 12.3, 12.4], "RPBE": [-0.63, 0.12, 12.2, 12.3, 12.4], "bonds_at_the_saddle": "C–H 1.42 Å", "log10_prefactor": 13.4}, {"step": "CH3C(CH)CHC(C)CH2* → CH3C(C)CHC(C)CH2* + H*", "times": "2", "rev-vdW-DF2": [-0.95, 0.59, 8.1, 9.0, 9.7], "r²SCAN+rVV10": [-1.08, 0.63, 7.7, 8.7, 9.4], "optB88-vdW": [-0.85, 0.65, 7.5, 8.5, 9.2], "RPBE": [-0.65, 0.65, 7.5, 8.5, 9.2], "bonds_at_the_saddle": "C–H 1.66 Å", "log10_prefactor": 14.2}, {"step": "CH3C(C)CHC(C)CH2* → CH3C(C)CH* + CH2CC*", "times": "2", "rev-vdW-DF2": [0.24, 1.2, 1.1, 3.3, 4.9], "r²SCAN+rVV10": [0.21, 1.31, -0.1, 2.3, 4.0], "optB88-vdW": [0.19, 1.14, 1.6, 3.8, 5.3], "RPBE": [0.02, 1.06, 2.5, 4.5, 5.9], "bonds_at_the_saddle": "C–C 2.06 Å", "log10_prefactor": 13.8}, {"step": "CH3C(C)CH* → CH2C(C)CH* + H*", "times": "2", "rev-vdW-DF2": [0.26, 0.79, 5.4, 6.6, 7.5], "r²SCAN+rVV10": [0.2, 0.78, 5.5, 6.7, 7.6], "optB88-vdW": [0.32, 0.89, 4.4, 5.8, 6.8], "RPBE": [0.4, 0.94, 3.8, 5.3, 6.4], "bonds_at_the_saddle": "C–H 1.50 Å", "log10_prefactor": 13.6}, {"step": "CH2C(C)CH* → CH2C(C)C* + H*", "times": "2", "rev-vdW-DF2": [-0.11, 0.54, 9.0, 9.8, 10.3], "r²SCAN+rVV10": [-0.21, 0.5, 9.4, 10.1, 10.6], "optB88-vdW": [-0.01, 0.66, 7.7, 8.7, 9.4], "RPBE": [0.01, 0.69, 7.4, 8.5, 9.2], "bonds_at_the_saddle": "C–H 1.65 Å", "log10_prefactor": 14.5}, {"step": "CH2C(C)C* → CHC(C)C* + H*", "times": "2", "rev-vdW-DF2": [0.63, 1.08, 3.4, 5.1, 6.3], "r²SCAN+rVV10": [0.61, 1.11, 3.1, 4.9, 6.1], "optB88-vdW": [0.7, 1.19, 2.2, 4.2, 5.5], "RPBE": [0.7, 1.22, 2.0, 4.0, 5.3], "bonds_at_the_saddle": "C–H 1.72 Å", "log10_prefactor": 14.7}, {"step": "CHC(C)C* → CHCC* + C*", "times": "2", "rev-vdW-DF2": [-1.18, 0.61, 7.2, 8.3, 9.1], "r²SCAN+rVV10": [-1.29, 0.68, 6.5, 7.8, 8.6], "optB88-vdW": [-1.16, 0.69, 6.4, 7.6, 8.5], "RPBE": [-1.2, 0.67, 6.6, 7.8, 8.6], "bonds_at_the_saddle": "C–C 1.91 Å", "log10_prefactor": 13.7}, {"step": "CH2CC* → CHCC* + H*", "times": "2", "rev-vdW-DF2": [0.16, 0.85, 5.6, 7.0, 8.0], "r²SCAN+rVV10": [0.1, 0.86, 5.6, 7.0, 8.0], "optB88-vdW": [0.21, 0.94, 4.7, 6.3, 7.4], "RPBE": [0.24, 0.93, 4.9, 6.4, 7.5], "bonds_at_the_saddle": "C–H 1.56 Å", "log10_prefactor": 14.5}, {"step": "CHCC* → C2* + CH*", "times": "4", "rev-vdW-DF2": [-0.59, 1.07, 2.0, 3.9, 5.2], "r²SCAN+rVV10": [-0.72, 1.1, 1.6, 3.6, 5.0], "optB88-vdW": [-0.48, 1.13, 1.3, 3.3, 4.8], "RPBE": [-0.44, 1.18, 0.7, 2.9, 4.4], "bonds_at_the_saddle": "C–C 2.01 Å", "log10_prefactor": 13.3}, {"step": "CH* → C* + H*", "times": "4", "rev-vdW-DF2": [-0.01, 0.87, 5.1, 6.5, 7.5], "r²SCAN+rVV10": [-0.07, 0.88, 5.0, 6.5, 7.5], "optB88-vdW": [0.03, 0.93, 4.4, 6.0, 7.1], "RPBE": [0.01, 0.92, 4.6, 6.1, 7.2], "bonds_at_the_saddle": "C–H 1.57 Å", "log10_prefactor": 14.2}, {"step": "2 C* → C2*", "times": "3", "rev-vdW-DF2": [-0.15, 1.61, -4.4, -1.4, 0.7], "r²SCAN+rVV10": [-0.09, 1.7, -5.4, -2.3, 0.0], "optB88-vdW": [-0.25, 1.46, -2.9, -0.1, 1.8], "RPBE": [-0.17, 1.54, -3.7, -0.8, 1.2], "bonds_at_the_saddle": "C–C 2.25 Å", "log10_prefactor": 12.7}, {"step": "2 H* → H2*, with no saddle by assumption", "times": "11", "note": "Many starts of H2* fell apart as they relaxed on the learned potential PET-MAD, so the simulation lets it split and rejoin with no saddle, beside any path that has one. DFT didn't test that.", "reaction_energy_eV": {"rev-vdW-DF2": 0.68, "r²SCAN+rVV10": 0.75, "optB88-vdW": 0.67, "RPBE": 0.64}}, {"step": "H2* → H2(g)", "times": "11", "values": "as above"}, {"step": "Ru* → Ru(s)", "values": "as above"}]}, "by_thermodynamics": {"about": "Each reactant's most favourable overall reaction by itself or with the film, whatever its rate, among the calculated solids and this network's gases, by rev-vdW-DF2's free energy at 300 °C.", "Ru(dmpd)2": {"reaction": "Ru(dmpd)2(g) → Ru(s) + 17/2 C(s) + 11/2 CH4(g)", "electronic energy, and free energy at 200, 300 and 400 °C with each gas at 1 bar, in eV": {"rev-vdW-DF2": [-5.66, -8.75, -9.32, -9.88], "r²SCAN+rVV10": [-5.77, -8.85, -9.43, -9.98], "optB88-vdW": [-5.76, -8.85, -9.42, -9.97], "RPBE": [-5.35, -8.43, -9.01, -9.56]}, "agreement": "The functionals agree on the sign at 300 °C, where they differ by up to 0.42 eV, or 5% of its mean size."}, "O2": {"reaction": "Ru(s) + O2(g) → RuO2(s)", "electronic energy, and free energy at 200, 300 and 400 °C with each gas at 1 bar, in eV": {"rev-vdW-DF2": [-3.52, -2.56, -2.37, -2.18], "r²SCAN+rVV10": [-3.73, -2.77, -2.58, -2.4], "optB88-vdW": [-3.79, -2.83, -2.64, -2.45], "RPBE": [-2.5, -1.54, -1.35, -1.16]}, "agreement": "The functionals agree on the sign at 300 °C, where they differ by up to 1.29 eV, or 58% of its mean size."}, "H2": "none"}, "decomposition_in_the_gas": {"method": "Single points in Gaussian bases in our DFT code, on PBE0-D3(BJ) structures, for the single steps that a search with the learned potential OrbMol-v2 found likeliest. Saddles have transition-state theory's rates, and bonds that break without one a ceiling, from rejoining at every collision. The rates are for 10 Pa of the vapour in 100 Pa of N2, and are forward ones alone, so less is lost where the products rejoin. Surfaces, chains and routes of several steps aren't counted, and can be far faster. Against 5 measured rates of silanes' and aluminium alkyls' eliminations at high pressure, the rates were off by a mean factor of 18.1 in ωB97M-V, 19.8 in PBE0-D3(BJ) and 86.0 in r²SCAN-D4. As free-energy barriers, in ωB97M-V, 8 differences between them of over 0.2 eV (0.68 on average) were 29% off, and 100% had the right sign. So ωB97M-V missed our pass mark (tenfold, with differences under 50% off and 85% right in sign). No transition metal's rate was checked, nor the slowing at low pressure. These rates aren't in the simulation.", "Ru(dmpd)2": {"fastest_at_400_°C": "Ru(dmpd)2 → Ru(CH3C(CH2)CHC(CH2)CH2) + Hdmpd", "log10 of a ceiling on the calculated channels' forward rate per second at 200, 300 and 400 °C": {"ωB97M-V": [-21.6, -14.0, -8.7], "PBE0-D3(BJ)": [-21.3, -13.8, -8.5], "r²SCAN-D4": [-21.9, -14.2, -8.9], "ωB97M(2)": [-26.0, -18.2, -12.5], "CCSD(T)": [-24.2, -16.2, -10.5]}}, "O2": {"fastest_at_400_°C": "O2 → 2 O", "log10 of a ceiling on the calculated channels' forward rate per second at 200, 300 and 400 °C": {"ωB97M-V": [-48.3, -38.7, -32.0], "PBE0-D3(BJ)": [-49.1, -39.4, -32.5], "r²SCAN-D4": [-51.4, -41.2, -34.1], "ωB97M(2)": [-47.9, -38.4, -31.7], "CCSD(T)": [-45.8, -36.6, -30.2]}}, "H2": {"fastest_at_400_°C": "H2 → 2 H", "log10 of a ceiling on the calculated channels' forward rate per second at 200, 300 and 400 °C": {"ωB97M-V": [-39.8, -31.6, -25.8], "PBE0-D3(BJ)": [-38.0, -30.1, -24.5], "r²SCAN-D4": [-39.4, -31.3, -25.6], "ωB97M(2)": [-39.8, -31.6, -25.8], "CCSD(T)": [-40.2, -31.9, -26.1]}}}}, "simulated_growth": {"about": "Simulated every 25 °C. Growth is the metal's atoms a nm² in the last cycle, and counts from 0.15. It's unlimited, as in chemical vapour deposition, if it's over 30 or if a dose of the precursor by itself still deposits over a quarter as much after 200 to 1,900 s of it, on the shared steps, which lack any traps or routes that this cycle's add. That deposit may then still be changing, by tenfold or more. What one reactant deposits otherwise is named at about that share, and etching is a net loss of the metal. Such rates assume an endless supply of gas. Self-limited growth needn't be saturated, since the cycle may clear the residues that stop a reactant by itself. A window is where growth is self-limited, the metal's share of the deposit is within 9 at.% of the film's, the precursor doesn't go on depositing with its residues, and no foreign solid is named. One is named only if it's favoured at the end of every dose (in unlimited growth, of the precursor's), among the elements and the incomplete set of compounds, nearly all binary, that were calculated. The face also has to hold over one atom a nm² of each of its foreign elements, even if only in whole ligands, so a solid may be favoured within a window too. Of several, the one that gains most for each of its atoms is named, though another may be more stable. Where the cycles swing, and no solid passes that test in all of them, one that passes it in over half of them is named. Wherever growth passed those tests as self-limited, up to five cycles were also run with the precursor's dose 100 times as long, and likewise with that of any co-reactant with Al or Zn. The precursor's part of a deposit is its metal, and that co-reactant's is all the rest. Unless that part was then under 4.5 atoms a nm², or under 7.5 times the usual growth, whole runs followed with the dose 10 and 100 times as long, and one that swings gives its mean. A rise from one length to the next is steep if each usual dose's length adds over 0.15 atoms a nm², and over a quarter of the usual growth. Growth doesn't count as self-limited where that part passes 45 atoms a nm² (80 for the precursor on a metal, with a co-reactant of Si or B, or with one of Al or Zn where the precursor alone deposits under 0.15) with or after a steep rise, even if it then levels off. Where the hundredfold dose gave under 45, but over 13.5 and over 22.5 times the usual growth, a dose 1,000 times as long was run too, which counts only if its own rise is steep. All those runs start from the clean face, which a longer dose can poison sooner, so a rise can be missed. The amounts are given up to 400 °C, and not for the further runs. All four functionals put every checked deposition from a halide, a carbonyl or RuO4 too far uphill, by about half of its enthalpy's mean size, so a lack of growth, or etching, may be false even where they agree.", "doubt": "In the model all sites are alike, and each fragment and top has the best place that was found, so on this face every site can act as the step's edge, and the terraces have no paths of their own. As the precursor lands, a ligand already lets go of much of its hold on the metal, so its binding includes that, and its first barriers aren't those of the whole molecule. Whether a search finds such a form is partly chance, and can make similar precursors' binding differ by over 2 eV. The precursor's carbon has no sink in the model's main runs, so any that stays shuts the face, and limits the growth by assumption. A lack of deposition by the precursor alone, or a window's upper end, is therefore no sign that it's stable. In the other limit, if its carbon can also become graphite with no barrier, which may be too easy, the precursor alone first goes on depositing at 175 °C in rev-vdW-DF2. Only bare C atoms and chains become graphite, so any other fragments can jam the face, and delay that by over 100 K. RuO2 or RuO3 leaves as fast as its vapour pressure in the model allows at 550 to 650 °C in rev-vdW-DF2; 600 to 650 °C in r²SCAN+rVV10; 525 to 650 °C in optB88-vdW; 400 to 575 °C in RPBE. That rate is an upper bound, and the pressure can be several powers of ten off, so any etching, onset or end of growth there is unsure. Up to 400 °C the film is etched as RuO4 in only some functionals (250 to 400 °C in RPBE), so that may be their error.", "rev-vdW-DF2": {"outcomes": {"50 to 75 °C": "no growth of Ru", "100 to 475 °C": "self-limited growth", "500 to 650 °C": "etching"}, "°C": [100, 150, 200, 250, 300, 350, 400], "Ru in a cycle": [0.62, 6.7, 5.8, 4.4, 3.1, 1.8, 1.3], "Ru from the precursor alone, with no sink for its carbon": [0.0058, 0, 0, 0, 0, 0, 0], "Ru from the precursor alone, if its residues can form solids, and its carbon graphite, with no barrier": [0.0087, 0, 6.5, 6.1, 17, 140, 960], "C left in broken ligands by its first dose": [10, 17, 17, 17, 18, 18, 18], "at_75_°C_where_the_cycles_give_no_growth": {"left_on_each_nm2": {"H*": 5.9, "O*": 3.0, "CH2C(C)CH2*": 2.6, "CHCC*": 1.2}, "most_limiting_step": "H* + O* → OH*, in the dose and purge of H2. Its barrier on the bare face is 1.27 eV. Made ten times faster both ways, it raises the growth a few cycles later from 0.0034 to 0.029, the most of 21 tried that pile up no residue. Over the last 20 of 200 more cycles the mean growth is 0.071 with that haste, and 0.00014 without."}}, "r²SCAN+rVV10": {"outcomes": {"50 °C": "self-limited growth", "75 to 100 °C": "no growth of Ru", "125 to 500 °C": "self-limited growth", "525 to 650 °C": "etching"}, "°C": [100, 150, 200, 250, 300, 350, 400], "Ru in a cycle": [0.0075, 1.6, 5.9, 4.8, 4.1, 3.4, 2.2], "Ru from the precursor alone, with no sink for its carbon": [0.016, 0, 0, 0, 0, 0, 0], "Ru from the precursor alone, if its residues can form solids, and its carbon graphite, with no barrier": [0.012, 0, 0.099, 5.6, 7.2, 28, 200], "C left in broken ligands by its first dose": [8.2, 12, 18, 18, 18, 18, 18]}, "optB88-vdW": {"outcomes": {"50 °C": "self-limited growth", "75 to 100 °C": "no growth of Ru", "125 to 475 °C": "self-limited growth", "500 to 650 °C": "etching"}, "°C": [100, 150, 200, 250, 300, 350, 400], "Ru in a cycle": [0.0074, 7.5, 5.9, 4.1, 2.4, 1.5, 1.1], "Ru from the precursor alone, with no sink for its carbon": [0, 0, 0, 0, 0, 0, 0], "Ru from the precursor alone, if its residues can form solids, and its carbon graphite, with no barrier": [0, 0.014, 6.3, 4.8, 8.6, 65, 480], "still_changing_in_the_last_cycle": "50 and 100 °C", "earlier_cycles_that_did_grow_where_the_last_doesn't,_if_ten_or_more": {"75 °C": 16}, "where_the_layer_swings_from_cycle_to_cycle_so_that_the_last_ones'_mean_is_given": "150 °C", "C left in broken ligands by its first dose": [17, 18, 18, 18, 18, 18, 18]}, "RPBE": {"outcomes": {"50 °C": "no growth of Ru, with solid RuO2 favoured", "75 to 100 °C": "no growth of Ru", "125 to 225 °C": "self-limited growth", "250 to 650 °C": "etching"}, "°C": [100, 150, 200, 250, 300, 350, 400], "Ru in a cycle": [0, 1.4, 1.2, -0.43, -190, -2900, -22000], "Ru from the precursor alone, with no sink for its carbon": [0, 0, 0, 0, 0, 0, 0], "Ru from the precursor alone, if its residues can form solids, and its carbon graphite, with no barrier": [0, 0, 0.61, 1.7, 8.5, 390, 1000], "C left in broken ligands by its first dose": [18, 18, 17, 17, 17, 16, 13], "at_100_°C_where_the_cycles_give_no_growth": {"left_on_each_nm2": {"O*": 6.3, "CHCC*": 2.2, "CH2C(C)CH2*": 1.9, "H*": 0.54}, "most_limiting_step": "None was found within a few cycles, but making H2* → H2(g) ten times faster both ways helps later. Over the last 20 of 200 more cycles the mean growth is 0.082 with that haste, and 0.011 without. No other step was followed so long."}}, "rev-vdW-DF2, if every adsorbate crowds every other": {"50 to 75 °C": "no growth of Ru", "100 °C": "no growth of Ru, with solid RuO2 favoured", "125 to 150 °C": "no growth of Ru, with solid C favoured", "175 °C": "no growth of Ru", "200 °C": "self-limited growth", "225 °C": "self-limited growth, with solid C favoured", "250 to 475 °C": "self-limited growth", "500 to 650 °C": "etching"}}, "one_simulated_cycle": {"about": "Cycle 3 of rev-vdW-DF2's simulation at 250 °C, on each nm². Only the largest amounts are given.", "doses": [{"dose": "Ru(dmpd)2", "gases_given_off_less_taken_up": {"H2(g)": 11, "Hdmpd(g)": 6.2, "Ru(dmpd)2(g)": -4.4, "CO(g)": 1.2}, "left_after_its_purge": {"C2*": 6.9, "CHCC*": 0.84, "C*": 0.23, "CH2C(C)CCCH*": 0.077, "H*": 0.077}}, {"dose": "O2", "gases_given_off_less_taken_up": {"O2(g)": -26, "CO2(g)": 17, "H2O(g)": 0.58, "CO(g)": 0.0052}, "left_after_its_purge": {"O*": 16}}, {"dose": "H2", "gases_given_off_less_taken_up": {"H2(g)": -15, "H2O(g)": 15}, "left_after_its_purge": {"O*": 1.3}}]}, "simulated_window_up_to_400_°C": {"rev-vdW-DF2": "100 to 400 °C", "r²SCAN+rVV10": "50 and 125 to 400 °C", "optB88-vdW": "50 and 125 to 400 °C", "RPBE": "125 to 225 °C", "agreement": "All have one, and share 125 to 225 °C.", "rev-vdW-DF2, if every adsorbate crowds every other": "200 and 250 to 400 °C", "what the precursor's own deposition leaves of each window if its carbon can also become graphite with no barrier": {"rev-vdW-DF2": "100 to 175 °C", "r²SCAN+rVV10": "50 and 125 to 225 °C", "optB88-vdW": "50 and 125 to 175 °C", "RPBE": "125 to 175 °C"}, "caveat": "Within rev-vdW-DF2's window, a long dose of the precursor by itself favours solid C. It might go on decomposing on that solid, which the model can't show, so a real window may end far lower.", "solids_within_a_cycle": "At 250 °C rev-vdW-DF2 favours solid C after Ru(dmpd)2, by 0.74 eV an atom; and RuO2 after O2, by 0.72 eV an atom. The model keeps such atoms on top, for another dose to remove, so a real film may be less pure, or that solid."}}